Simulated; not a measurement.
{"formula": "Y3CO2", "space_group": "Immm", "property": "Bader charges", "method": {"name": "r²SCAN, with Bader's analysis of the density", "program": "our DFT code", "known_error": "In our tests on over 100 crystals, our DFT code's and VASP's mean charges of an element differed by 0.01 e in the median, and by about 0.3 e at most, in perchlorates, where our DFT code's match a calculation with all the electrons."}, "notes": ["A Bader charge is not an oxidation state: in a salt it's usually smaller, and in an alloy it also counts how the atoms share the space.", "Our own script averages the atoms' charges, and gives any maximum of the density on a bond between two like atoms of a non-metal or metalloid to those atoms.", "Electrons between the atoms, as in an electride, count as an atom's unless the density has a maximum there."], "values": {"mean_charges_e": {"Y": 1.82, "C": -2.36, "O": -1.56}, "mean_basin_volumes_Å3": {"Y": 13.8, "C": 18.7, "O": 14.2}}, "structure": {"cell": {"a": 3.484, "b": 4.886, "c": 10.382}, "sites": [["Y", "2a", 0, 0, 0], ["Y", "4i", 0, 0, 0.3373], ["C", "2d", 0.5, 0, 0.5], ["O", "4j", 0.5, 0, 0.1648]], "relaxed_in": "r²SCAN", "starting_structure": "a calculated one from the Alexandria database"}, "ground_state": {"method": "r²SCAN", "program": "our DFT code", "energy_above_hull_meV_per_atom": 0, "magnetic_order": "none"}, "run_times": {"this_property": ["Our DFT code, r²SCAN single point with Bader charges (6 atoms, 960 k-points): 14 s on 4 vCPUs (AMD EPYC)."]}}